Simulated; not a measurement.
{"formula": "HfSiO4", "space_group": "I4_1/amd", "property": "point defect", "of": {"defect": "Nd on Hf's site"}, "method": {"name": "HSE06 supercell at one k-point, with the atoms relaxed from where r²SCAN left them after a search in PBEsol, and corrected for its size, with r²SCAN's changes of energy in a larger supercell of 252 atoms, with the 4f electrons of Nd held in the core, as many as Nd³⁺ has", "program": "VASP 6.6.1, with our DFT code for the band gap and the permittivities, and pydefect 0.10.1 for the correction", "known_error": "This sort of defect wasn't checked systematically, but donors' levels deeper than 0.1 eV were 0.3 eV from measured ones on average, and anion vacancies' 0.5 eV; any level at which the 4f shell of Nd gains or loses an electron is missing, and so is any charge that needs one; it binds localised holes less deeply than our study in r²SCAN, by up to 2 eV in the widest gaps; those tests had no larger supercell and no relaxation in the hybrid."}, "notes": ["Charges from +1 to −1 were calculated, in a supercell of 96 atoms whose images lie 11.1 Å apart. There, at one mean-value k-point, away from Γ, VASP relaxed eleven defect structures with PBEsol, and then, with r²SCAN, the best at each charge that the defect held. A relaxation stops, often at its first step in the second functional, once it is predicted to gain under 4 meV more in the first or 8 meV in the second, and that gain is counted. One that runs out of steps may have up to 50 meV left. The size correction (after Kumagai and Oba) uses a static permittivity of 11.6.", "The 4f electrons of Nd are held in the core, so any band edge, level or trapping that they would bring is left out.", "This Nd has no valence electron left to give once the defect's charge is −1, so at +1 the further holes are on the host's atoms, some of which may have formed a new bond. Only the nearest neighbours are listed, so longer bonds may be left out.", "The remaining notes are on the crystal's structure and ground state.", "The gap in r²SCAN is typically 20 to 30% too narrow, by our tests."], "caution": "Some of these results are doubtful; see the notes after them.", "values": {"host_band_gap_eV": 7.23, "stable_charges": null, "transition_levels": [{"charges": "+1/0", "above_valence_band_eV": null, "below_conduction_band_eV": null}, {"charges": "0/-1", "above_valence_band_eV": null, "below_conduction_band_eV": null}]}, "structure": {"origin_choice": 2, "cell": {"a": 6.582, "c": 5.971}, "sites": [["Hf", "4a", 0, 0.75, 0.125], ["Si", "4b", 0, 0.25, 0.375], ["O", "16h", 0, 0.0654, 0.1949]], "relaxed_in": "r²SCAN", "starting_structure": "a measured one from the Crystallography Open Database"}, "ground_state": {"method": "r²SCAN", "program": "our DFT code", "energy_above_hull_meV_per_atom": 0, "magnetic_order": "none"}, "notes_on_the_results": {"notes": ["VASP then relaxed the perfect cell and three of the defect's structures in HSE06, on the same lattice. The perfect cell's atoms moved by up to 0.01 Å, which gained 0.01 eV, and the defect's structures were given the same moves beforehand. The valence-band top is the perfect cell's highest level, moved by r²SCAN's step from its k-point to the true top. The gap of 7.23 eV is HSE06's by our DFT code on r²SCAN's structure, less the 0.01 eV by which relaxing narrowed it at the cell's k-point. These values leave out spin–orbit coupling, which hardly changes the ground state's gap.", "With r²SCAN, VASP also relaxed the states that are stable or nearly so in a larger supercell, of 252 atoms whose images lie 14.5 Å apart, and corrected them likewise. That changed their energies by −0.13 eV at 0 and −0.07 eV at −1. HSE06 wasn't run in that cell, and its energies at those charges are given the same changes.", "As the Fermi level rises through the gap, the defect's charge seems to go from +1 to 0, then −1. (+1/0) isn't settled: at a charge of 0, the study in r²SCAN, with self-interaction taken out, traps its hole, and the hybrid binds it less than that study does, and by under 0.6 eV if at all, starting from a structure from that study. The charge of +1 may not be stable at all, since the state at a charge of 0 may lie lower. (0/−1) isn't settled: at a charge of 0, the study in r²SCAN, with self-interaction taken out, traps its hole, and the hybrid binds it less than that study does, and by under 0.6 eV if at all, starting from a structure from that study. Whatever that state's energy, the charges +1 and −1 cross 0.24 eV above the valence-band top and 7.00 eV below the conduction-band bottom, so the acceptor level is at least that deep.", "Counting from the valence-band top, the study from r²SCAN's energies, in HSE06's gap of 7.24 eV on r²SCAN's structure, has (0/−1) at 0.83 eV. That study's energy at a charge of 0 isn't plain r²SCAN's, whose self-interaction tends to spread a carrier. The trapped hole's energy is taken from its orbital, as calculated in the same structure without that carrier.", "At a charge of −1, it has 8 O at 2.26 to 2.42 Å, where Hf had 8 O at 2.12 to 2.26 Å. At a charge of +1, it has 8 O at 2.20 to 2.51 Å, where Hf had 8 O at 2.12 to 2.26 Å, and one O atom has moved 0.9 Å off its site.", "The defect's own relaxation in HSE06 gained 0.06 eV at +1 and 0.02 eV at −1. With self-interaction taken out, the study in r²SCAN traps a hole 0.83 eV from the valence-band top, at a charge of 0. Methods can differ by half an eV or more on such a carrier, even on one structure.", "These further numbers aren't settled. A state at a charge of 0 isn't counted, since a carrier is bound less than in r²SCAN with its self-interaction taken out. If it is counted, then by HSE06's own states, at +1, 0 and −1, (+1/0) lies 0.20 eV above the valence-band top, and (0/−1) lies 0.28 eV above the valence-band top.", "No starting structure put a second hole into the first one's distortion, so a state with two may lie lower than any here, which would deepen its level or add one.", "HSE06 often makes so wide a gap too narrow, by a few tenths of an eV or, in the widest, by over 2 eV, so levels may lie further from one edge or both than is given, and one just inside the true gap may be missed."]}, "run_times": {"this_property": ["Our DFT code, r²SCAN single point (12 atoms, 4×4×4 k-mesh): 4 s on 4 vCPUs (AMD EPYC 9R45).", "Our DFT code, HSE06 single point with band energies (12 atoms, 45 k-points, bands at 6 k-points): 41 s on 16 vCPUs (AMD EPYC).", "Our DFT code, r²SCAN single point with band energies (12 atoms, 192 k-points, bands at 4 k-points): 10 s on 4 vCPUs (AMD EPYC).", "Our DFT code, r²SCAN DFPT Γ-point phonons, permittivity and Born charges with their ground state (12 atoms, 4×4×4 k-mesh, further k-points of its own for the field's response): 31 s on 4 vCPUs (AMD EPYC 9R45).", "pydefect, finite-size charge corrections, 23 runs: 2 to 4 s each on 4 vCPUs, summing to 64 s.", "Its runs, timed or not, include those on the perfect crystal, and the semilocal search for the defect's structures."]}}